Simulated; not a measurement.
{"formula": "NaOCN", "space_group": "R3m", "property": "Bader charges", "method": {"name": "r²SCAN, with Bader's analysis of the density", "program": "our DFT code", "known_error": "In our tests on over 100 crystals, our DFT code's and VASP's mean charges of an element differed by 0.01 e in the median, and by about 0.3 e at most, in perchlorates, where our DFT code's match a calculation with all the electrons."}, "notes": ["A Bader charge is not an oxidation state: in a salt it's usually smaller, and in an alloy it also counts how the atoms share the space.", "Our own script averages the atoms' charges, and gives any maximum of the density on a bond between two like atoms of a non-metal or metalloid to those atoms.", "The remaining notes are on the crystal's structure and ground state.", "A real form can lie above another if it is made at high pressure or temperature. DFT can also misrank two forms, as r²SCAN puts rutile above anatase, and hcp Co above bcc.", "The gap in r²SCAN is typically 20 to 30% too narrow, by our tests."], "caution": "The crystal's structure or ground state is in some doubt; see the notes after the results.", "values": {"mean_charges_e": {"Na": 0.89, "C": 1.97, "O": -1.33, "N": -1.54}, "mean_basin_volumes_Å3": {"Na": 8.6, "C": 6.9, "O": 19.3, "N": 20.9}}, "structure": {"cell": {"a": 3.581, "c": 15.058}, "sites": [["Na", "3a", 0, 0, 0], ["C", "3a", 0, 0, 0.4961], ["O", "3a", 0, 0, 0.577], ["N", "3a", 0, 0, 0.4176]], "relaxed_in": "r²SCAN", "starting_structure": "a calculated one from the Materials Project"}, "ground_state": {"method": "r²SCAN", "program": "our DFT code", "energy_above_hull_meV_per_atom": 79, "magnetic_order": "none"}, "notes_on_the_results": {"notes": ["The remaining notes are on the crystal's structure and ground state.", "The crystal lies 79 meV per atom above another structure of this formula, one from our own calculations in space group R-3c."]}, "run_times": {"this_property": ["Our DFT code, r²SCAN single point with Bader charges (4 atoms, 864 k-points): 8 s on 4 vCPUs (AMD EPYC)."]}}